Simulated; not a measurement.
{"formula": "Ru2AsP3", "space_group": "Pm", "property": "effective masses", "method": {"name": "r²SCAN without spin–orbit coupling or phonons, as the bare bands' conductivity masses, averaged over each edge's carriers at 300 K", "program": "The DFT code and BoltzTraP2 26.3.1", "known_error": "We have no test on the edges of a gap that may lie between d levels, whose masses depend strongly on the functional."}, "notes": ["A carrier's mass is the harmonic mean over directions.", "The distance to the next band is the least at one k-point, among the states within 0.1 eV of the edge.", "Coordinates of k are in the reciprocal axes of the conventional cell."], "caution": "Some of these results are doubtful; see the notes after them.", "values": {"electron_mass_mₑ": 0.71, "electron_masses_by_direction_mₑ": {"at 9° from the normal to the bc plane": 0.43, "along b": 0.74, "at 9° from c": 1.8}, "electron_density_of_states_mass_mₑ": 1.4, "effective_density_of_conduction_states_at_300_K_per_cm3": 3.9e+19, "conduction_bottom_at": "near k = (0, 0.23, 0)", "distance_to_the_next_conduction_band_eV": 0.3, "hole_mass_mₑ": 0.32, "hole_masses_by_direction_mₑ": {"at 3° from [10−1]": 0.23, "along b": 0.34, "at 5° from [101]": 0.52}, "hole_density_of_states_mass_mₑ": 0.52, "effective_density_of_valence_states_at_300_K_per_cm3": 9.4e+18, "valence_top_at": "near k = (0.5, 0.14, −0.49)", "distance_to_the_next_valence_band_eV": 0.21}, "structure": {"cell": {"a": 5.197, "b": 2.923, "c": 5.98, "beta": 90.81}, "sites": [["Ru", "1a", 0, 0, 0], ["Ru", "1b", 0.4843, 0.5, 0.5135], ["As", "1a", 0.8341, 0, 0.3807], ["P", "1a", 0.1681, 0, 0.6423], ["P", "1b", 0.332, 0.5, 0.134], ["P", "1b", 0.6586, 0.5, 0.882]], "relaxed_in": "r²SCAN", "starting_structure": "a calculated one from the Open Quantum Materials Database"}, "ground_state": {"method": "r²SCAN", "program": "dft", "energy_above_hull_meV_per_atom": 14, "magnetic_order": "none"}, "notes_on_the_results": {"notes": ["The gap of these bands, 0.45 eV, is well under HSE06's with spin–orbit coupling, 0.83, but HSE06 can overstate the gaps of such compounds, so either may be the nearer.", "The remaining notes are on the crystal's structure and ground state.", "In r²SCAN, a gap as narrow as this crystal's is often half the real one, or less."]}, "run_times": {"this_property": ["r²SCAN single point with band energies, 6 runs (6 atoms, 240 k-points): from 12 s (bands at 2 k-points) to 25 s (bands at 279 k-points) on 4 vCPUs (AMD EPYC), summing to 2.0 min.", "BoltzTraP2, band interpolation and Boltzmann transport (6 atoms, 4 bands, 653 irreducible k-points): 11 s on 4 vCPUs (AMD EPYC).", "Together these used 8.7 vCPU-minutes."]}}